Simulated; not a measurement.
{"formula": "BaCeCuSe2S", "space_group": "Cmcm", "property": "refractive index and optical absorption", "method": {"name": "r²SCAN+rVV10 by independent particles, moved to HSE06's gap, without excitons, local fields, phonons or spin–orbit coupling", "program": "dft", "known_error": "We have no test on magnets, and in our tests on 54 other crystals with direct gaps over 1.2 eV, it missed the refractive index measured below the gap by 3% on average."}, "notes": ["Spin–orbit coupling, which is left out, splits a partly filled f shell, and may change the gap and this spectrum markedly.", "The onsets share the error of HSE06's gap. We have no test on such magnets, and in our tests on 44 magnetic insulators of 3d metals HSE06 missed the measured gap by 0.7 eV on average.", "The remaining notes are on the crystal's structure and ground state.", "r²SCAN leaves the 4f electron of trivalent Ce at the Fermi level, which can make an insulator a metal. A partly filled 4f shell has several states in r²SCAN, and a calculation can end in one that is up to 0.1 eV per atom above the lowest.", "Beside the open 4f shell of trivalent Ce, Eu or Yb, the gap in r²SCAN+rVV10 usually opens at the 4f levels, and was 4 to 8 times too narrow in our tests on five oxides.", "r²SCAN+rVV10 can choose the wrong magnetic order, or give one to a crystal that really has none."], "caution": "Some of these results are doubtful; see the notes after them.", "structure": {"cell": {"a": 4.198, "b": 13.764, "c": 10.711}, "sites": [["Ba", "4c", 0, 0.2651, 0.25], ["Ce", "4a", 0, 0, 0], ["Cu", "4c", 0, 0.5312, 0.25], ["Se", "8f", 0, 0.3586, 0.569], ["S", "4c", 0, 0.9386, 0.25]], "relaxed_in": "r²SCAN+rVV10", "starting_structure": "a calculated one from the Open Quantum Materials Database"}, "values": {"refractive_index_at_long_wavelengths": 2.34, "electronic_permittivity": 5.46, "refractive_index_at_589_nm": 2.44, "refractive_index_at_589_nm_by_polarisation": {"along a": 2.46, "along b": 2.38, "along c": 2.46}, "birefringence_at_long_wavelengths": 0.065, "birefringence_at_589_nm": 0.077, "abbe_number": null, "onset_of_direct_absorption_at_1_per_μm_eV": 3.02, "onset_above_band_gap_eV": 1.04, "onset_of_direct_absorption_at_10_per_μm_eV": 4.47, "direct_absorption_at_589_nm_per_μm": 0, "efficiency_of_an_ideal_solar_cell_0.5_μm_thick_by_direct_absorption_percent": 6.3}, "ground_state": {"method": "r²SCAN+rVV10", "program": "dft", "energy_above_hull_meV_per_atom": 0, "magnetic_order": "antiferromagnetic"}, "notes_on_the_results": {"notes": ["Every transition is moved up by 2.03 eV, which makes the least direct gap 2.31 eV, as in HSE06. The band gap in HSE06 is 1.98 eV, and without phonons nothing is absorbed between the two.", "The transition across r²SCAN+rVV10's least direct gap is forbidden or nearly so: its Kane energy 2|p|²/m is under 0.01 eV. The first transition at that point whose mean Kane energy is 1 eV or more lies 2.62 eV higher.", "Direct absorption that is under 1 per μm, but can still matter in a thick piece, begins at the least direct gap of 2.31 eV.", "Some polarisation reaches 1 per μm at 2.34 eV, and at 3.06 eV all of them do, a spread of 0.72 eV. By axis, it is first reached at 2.98 eV along a, 3.06 eV along b and 2.34 eV along c. In between, the strongest absorption falls back to 0.88 per μm, at 2.94 eV.", "Up to 9 eV, the mean ε₂, smoothed by 0.1 eV, has peaks of 0.22 at 3.1 eV, 8.0 at 6.1 eV and 8.0 at 7.9 eV.", "The mean index rises by 0.0713 from 656 to 486 nm, for an Abbe number of 20.1, which doesn't count, since the crystal absorbs at or near those wavelengths.", "Sunlight (AM1.5G) offers 15.0 mA/cm² above the band gap of 1.98 eV, of which a film 500 nm thick on a mirror, with no reflection at its front, absorbs 4.2 by direct transitions. With only the radiative loss of a perfect absorber with that gap, a film's efficiency would be 6.3%. With so indirect a gap a real film also absorbs with a phonon's help, as silicon does, and could be far more efficient. That is as uncertain as the absorption near the edge.", "The shift exceeds the gap that it corrects, so the strength of the absorption near the edge is uncertain. Where that absorption is strong, the index is uncertain too, even at long wavelengths. In a magnet one shift for all transitions is crude, and those within an ion's own shell, which colour many such crystals, are missing. r²SCAN+rVV10 misplaces the f levels of Ce, so the transitions from or to them are unreliable."]}, "run_times": {"this_property": ["HSE06 single point with band energies (24 atoms, 12 k-points, bands at 6 k-points, spin-polarised): 21 min on 32 vCPUs (Intel Xeon).", "r²SCAN+rVV10 single point with independent-particle optics, 2 runs (24 atoms, 72 k-points, spin-polarised): 23 min (1 k-point for the optics, 99 empty bands) and 1.8 h (180 empty bands, k·p interpolation between the k-points) on 16 vCPUs (Intel Xeon).", "Together these used 47 vCPU-hours."]}}